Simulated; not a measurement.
{"formula": "BPSe4", "space_group": "I222", "property": "effective masses", "method": {"name": "r²SCAN+rVV10 without spin–orbit coupling or phonons, as the bare bands' conductivity masses, averaged over each edge's carriers at 300 K", "program": "The DFT code and BoltzTraP2 26.3.1", "known_error": "In our tests against HSE06 with spin–orbit coupling, r²SCAN's mean masses were 8% off for the electrons of 12 semiconductors and 13% off for the holes of nine, which were mostly too light."}, "notes": ["A carrier's mass is the harmonic mean over directions.", "The distance to the next band is the least at one k-point, among the states within 0.1 eV of the edge.", "Coordinates of k are in the reciprocal axes of the conventional cell.", "The remaining notes are on the crystal's structure and ground state.", "The gap in r²SCAN+rVV10 is typically 20 to 30% too narrow, by our tests."], "values": {"electron_mass_mₑ": 0.81, "electron_masses_by_direction_mₑ": {"along c": 0.56, "along b": 0.67, "along a": 2.4}, "electron_density_of_states_mass_mₑ": 0.93, "effective_density_of_conduction_states_at_300_K_per_cm3": 2.3e+19, "conduction_bottom_at": "zone-boundary point k = (0, 0, 1)", "distance_to_the_next_conduction_band_eV": 1.89, "hole_mass_mₑ": 1.3, "hole_masses_by_direction_mₑ": {"along a": 0.86, "along c": 1.6, "along b": 1.9}, "hole_density_of_states_mass_mₑ": 2.2, "effective_density_of_valence_states_at_300_K_per_cm3": 7.9e+19, "valence_top_at": "near k = (0, 0.67, 0)", "distance_to_the_next_valence_band_eV": 0.72}, "structure": {"cell": {"a": 5.628, "b": 6.115, "c": 8.732}, "sites": [["B", "2a", 0, 0, 0], ["P", "2b", 0.5, 0, 0], ["Se", "8k", 0.2314, 0.1993, 0.1213]], "relaxed_in": "r²SCAN+rVV10", "starting_structure": "a calculated one from the Alexandria database"}, "ground_state": {"method": "r²SCAN+rVV10", "program": "dft", "energy_above_hull_meV_per_atom": 65, "magnetic_order": "none"}, "run_times": {"this_property": ["r²SCAN+rVV10 single point with band energies, 2 runs (6 atoms, 4×4×4 k-mesh): 6 s (bands at 1 k-point) and 14 s (bands at 72 k-points) on 4 vCPUs (AMD EPYC).", "r²SCAN+rVV10 single point with band energies, 4 runs (6 atoms, 4×4×4 k-mesh): from 8 s (bands at 246 k-points) to 10 s (bands at 320 k-points) on 16 vCPUs (AMD EPYC), summing to 38 s.", "BoltzTraP2, band interpolation and Boltzmann transport (6 atoms, 2 bands, 542 irreducible k-points): 5 s on 4 vCPUs (AMD EPYC).", "Together these used 12 vCPU-minutes."]}}